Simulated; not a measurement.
{"formula": "MnFe(PO4)2", "space_group": "P2_1/m", "property": "orbital make-up of the electronic states", "method": {"name": "r²SCAN+U (U = 1.7 eV on Mn and 2.5 eV on Fe), with Löwdin's projections of the states", "program": "our DFT code", "known_error": "In our tests on eleven compounds of Cr to Ni, VASP's U, which acts on other orbitals than our DFT code's, gave the d states 1 to 9 points more of the valence edge, in one made the lowest empty state another band's, and moved the d states' centre up by up to 0.4 eV and the anion's p down by up to 0.6 in the five where those were compared, while another choice of orbitals often changes a share by 10 to 60% of itself."}, "notes": ["Our DFT code projects the states on free atoms' orbitals, made orthogonal by Löwdin's method, and our own script averages over energy, so counts and shares are approximate.", "A shell's centre is the mean energy of the middle 80% of its filled states, over all its element's atoms, and its marks are the means around their 10% and 90% points. Its count includes its share of the bonds, so a formally empty shell has one too.", "What a shell has below the lowest energy that is counted, as in the 2s bands of N, O and F, is left out, so its count can be short.", "Energies are from the valence-band top, and states are counted down to −12 eV. A shell may have gaps between its marks, so its centre is a mean and needn't be a level. Weight in a distant band can pull a mark far out, and the centre too.", "The U lowers the filled states of the shell that it acts on and raises the empty ones, so these figures depend on its size.", "The shares of the highest filled and the lowest empty state are means over any states that are degenerate with them. Those within 0.3 eV can differ, since a flatter band nearby can outweigh that state.", "The rest of the states lies in shells that aren't named, such as most elements' outer s, or in no orbital, as between the atoms. Most metals' empty p shells aren't projected on, so their neighbours' counts and shares take in part of that weight.", "The remaining notes are on the crystal's structure and ground state.", "In our tests on oxides, the gap in r²SCAN with a U missed measured ones by 0.5 eV on average, and was about as often too wide as too narrow.", "r²SCAN+U can choose the wrong magnetic order, or give one to a crystal that really has none."], "caution": "The crystal's structure or ground state is in some doubt; see the notes after the results.", "values": {"filled_shells": {"Mn 3d": {"electrons_per_atom": 4.9, "centre_eV": -3.46, "lower_mark_eV": -6.1, "upper_mark_eV": -0.9}, "Fe 3d": {"electrons_per_atom": 5.6, "centre_eV": -6.06, "lower_mark_eV": -7.8, "upper_mark_eV": -2.2}, "P 3p": {"electrons_per_atom": 1.0, "centre_eV": -5.56, "lower_mark_eV": -7.1, "upper_mark_eV": -2.8}, "O 2p": {"electrons_per_atom": 5.0, "centre_eV": -3.39, "lower_mark_eV": -7.0, "upper_mark_eV": -0.9}}, "shares_within_0.3_eV_of_the_valence_band_top_percent": {"O 2p": 62, "Mn 3d": 31, "Fe 3d": 3, "the rest": 3}, "shares_within_0.3_eV_of_the_conduction_band_bottom_percent": {"Mn 3d": 55, "O 2p": 25, "Fe 3d": 7, "P 3p": 2, "the rest": 11}, "shares_of_the_highest_filled_state_percent": {"O 2p": 65, "Mn 3d": 31, "Fe 3d": 1, "the rest": 3}, "shares_of_the_lowest_empty_state_percent": {"Mn 3d": 56, "O 2p": 22, "Fe 3d": 8, "P 3p": 3, "the rest": 11}}, "structure": {"cell": {"a": 4.793, "b": 5.856, "c": 9.741, "beta": 90.95}, "sites": [["Mn", "2e", 0.0749, 0.25, 0.2184], ["Fe", "2e", 0.4409, 0.25, 0.7227], ["P", "2e", 0.6085, 0.25, 0.4033], ["P", "2e", 0.8984, 0.25, 0.9079], ["O", "2e", 0.2081, 0.25, 0.8836], ["O", "2e", 0.2912, 0.25, 0.3777], ["O", "2e", 0.6593, 0.25, 0.5573], ["O", "2e", 0.8406, 0.25, 0.0616], ["O", "4f", 0.2552, 0.5473, 0.1651], ["O", "4f", 0.25, 0.5437, 0.6681]], "relaxed_in": "r²SCAN+U (U = 1.7 eV on Mn and 2.5 eV on Fe)", "starting_structure": "a calculated one from the Alexandria database"}, "ground_state": {"method": "r²SCAN+U", "program": "our DFT code", "energy_above_hull_meV_per_atom": 10, "magnetic_order": "antiferromagnetic"}, "notes_on_the_results": {"notes": ["The remaining notes are on the crystal's structure and ground state.", "The electrons with a U may settle in several states, and this is the lowest that a search found in this cell."]}, "run_times": {"this_property": ["Our DFT code, r²SCAN+U single point with density of states (48 atoms, 90 k-points, 360-point k-mesh for the density of states, spin-polarised): 5.5 min on 16 vCPUs (AMD EPYC)."]}}